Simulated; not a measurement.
{"formula": "Ba2LaSbO6", "space_group": "R-3", "property": "band gap under pressure", "method": {"name": "r²SCAN, from cells of slightly less and more volume with the shape and atoms relaxed, at 0 K", "program": "dft", "known_error": "In our tests of r²SCAN on nine mostly stiff crystals without moments, the gap's dE/d ln V was on average 1.0 eV from the measured one and its dE/dP 7 meV per GPa, though a soft crystal's error per GPa can be many times that."}, "notes": ["The slopes leave out spin–orbit coupling, which can change them.", "The remaining notes are on the crystal's structure and ground state.", "The gap in r²SCAN is typically 20 to 30% too narrow, by our tests."], "caution": "Some of these results are doubtful; see the notes after them.", "structure": {"cell": {"a": 6.14, "c": 14.85}, "sites": [["Ba", "6c", 0, 0, 0.2519], ["La", "3a", 0, 0, 0], ["Sb", "3b", 0, 0, 0.5], ["O", "18f", 0.031, 0.4664, 0.2441]], "relaxed_in": "r²SCAN", "starting_structure": "a calculated one from the Materials Project"}, "values": {"gap_slope_with_pressure_meV_per_GPa": 62.3, "gap_slope_with_log_volume_eV": -7.95, "least_direct_gap_slope_with_log_volume_eV": -7.95, "hydrostatic_bulk_modulus_GPa": 128}, "ground_state": {"method": "r²SCAN", "program": "dft", "energy_above_hull_meV_per_atom": 0, "band_gap_eV": 4.91, "band_gap_with_spin_orbit_eV": 4.91, "magnetic_order": "none"}, "notes_on_the_results": {"notes": ["With 2% less and more volume (steps of 0.02 in ln V), and the shape and atoms relaxed, the pressure changes by +2.66 and −2.44 GPa, which is a bulk modulus of 128 GPa. Each 1% of volume changes a by 0.29% and c by 0.41%.", "The r²SCAN gap changes by +158 meV when squeezed and by −159 meV when stretched, so dE/d ln V is −7.95 eV and dE/dP is 62.3 meV per GPa.", "The gap stays direct, so the least direct gap has nearly the same slope.", "Its elastic constants didn't settle whether the structure is mechanically stable, and these results are for it with its symmetry kept."]}, "run_times": {"this_property": ["r²SCAN relaxation in a fixed cell, 5 runs (10 atoms, 6×6×6 k-mesh): from 12 s (4 steps) to 29 s (6 steps) on 16 vCPUs (AMD EPYC), summing to 92 s.", "r²SCAN single point with band energies, 3 runs (10 atoms, 4×4×4 k-mesh, bands at 43 k-points): 11 to 12 s each on 4 vCPUs (AMD EPYC), summing to 34 s.", "Together these used 27 vCPU-minutes."]}}